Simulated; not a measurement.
{"step": "Al(CH3)3Cl* → Al(CH3)3* + Cl*", "face": "Rh(100)", "about": "Part of a network of reactions for the thermal atomic layer deposition of Rh on itself. The slab was cut from the crystal at rev-vdW-DF2's lattice (a = 3.811 Å), and is 7.6 Å thick, with its lowest 60% of atoms held. In rev-vdW-DF2 its surface energy is 14% above that of the lowest face that was tried, (111). In rev-vdW-DF2's tests of this slab with Cl, CO and an adatom, a finer k-mesh than the energies' moved an energy of adsorption by up to 0.01 eV (0.6%), a wider cell (where the site was the same) by 0.007 eV (0.4%), and more held layers by 0.02 eV (1.1%), where the percentages are of those energies' mean size.", "method": "Plane-wave PAW DFT in our DFT code. rev-vdW-DF2 made the structures and vibrations, from starts that learned potentials proposed, and r²SCAN+rVV10, optB88-vdW and RPBE are single points on those structures. optB88-vdW is close kin to rev-vdW-DF2, so their agreement shows little, and RPBE has no dispersion, so it binds large fragments too weakly. A star marks what is adsorbed. Each fragment is alone in its cell on a clean face, where a film that grows is crowded and rough. Energies are electronic, with no zero-point energy unless they say so. The slab is Rh80, with its lowest 48 atoms held, in a cell of 1.16 nm² by 27.5 Å, with a dipole correction. Its k-mesh is 2×2 shifted for structures and 3×3 for energies, which are extrapolated from a Gaussian smearing of 0.2 eV. Each energy had a search for lower electronic states. rev-vdW-DF2's also tested for a magnet, and the other methods have spin only where it found one. Wavenumbers are with the slab held still, so by the reduced mass the stretch of a bond to one of its atoms is too low, by up to about half where that atom is much the lighter. Reactants and products are each at their lowest found, and apart, from runs that aren't among those timed here. For a metal complex that any cycle doses, a whole silane, H2, O2, O3 and N2O, that is only among the forms in which it lands from the gas. Atoms count as bonded within 1.22 times the sum of their covalent radii plus 0.1 Å, and hollows of different stacking aren't told apart.", "search": "The learned potential PET-MAD began 18 scans and 40 guesses with the bonds half made, and refined the lowest, which it also tried at 24 other places. Another learned potential climbed from 32 copies of the lowest tops. DFT tried 3 of the lowest paths, and a lower one may exist. Moves between sites and conformers are taken to be faster than the step. One calculator jumped between all these structures, which is the likely cause of any warning on its trajectory's energy.", "known_errors": ["Against 15 barriers of small molecules on Ru, Rh, Ir and NiAl, derived from measurements (three are those of functionals that match molecular beams, one of them RPBE), the mean absolute error was 0.41 eV (46% of the mean size) in rev-vdW-DF2, 0.50 (55%) in r²SCAN+rVV10, 0.35 (39%) in optB88-vdW and 0.16 (18%) in RPBE. On average rev-vdW-DF2 put the 7 from the gas 0.56 eV (77%) too low, the 5 splittings on the surface 0.29 eV (31%) too low and the 3 recombinations 0.28 eV (22%) too high. In rev-vdW-DF2, 29 differences between them of over 0.2 eV (0.87 on average) were 58% off, and 86% had the right sign. So rev-vdW-DF2 missed our pass mark (0.2 eV and 25%, with differences under 50% off and 85% right in sign). RPBE met it. Trends between faces are barely tested. No measured case had a halogen, a precursor or a large ligand, or was on Mo or a silicide.", "In all 26 whole reactions that were checked against tabulated enthalpies (of metal halides, carbonyls and RuO₄), all four methods put the way from the gaseous precursor to the film too far uphill, by a mean 1.6 to 1.9 eV a molecule (47% to 57% of the mean size). Their spread doesn't show this error, and how it's shared among the steps is unknown.", "A random 162 steps were searched again on PET-MAD alone, about three times as hard and from another seed. In rev-vdW-DF2 its top was over 0.1 eV lower (about 14% of a typical barrier) in 24, and that much higher in 11. Only 10 of the lower ones were converged saddles that lead to the products, and those were at most 0.5 eV lower.", "As a test of the program alone, VASP made r²SCAN+rVV10 single points on the same structures for 1099 steps of smaller fragments without spin. Its barriers differed from our DFT code's by a mean 0.004 eV (0.6% of their mean size), and by at most 0.03."], "outcome": "The top is a saddle that was converged on DFT's forces, with a negative curvature along its mode. DFT relaxations from its two sides gave the structures before and after it. Those could stop at 0.05 eV/Å, so either may be a shelf and no true minimum.", "top_above_the_reactants_eV": {"r²SCAN+rVV10": 0.28, "optB88-vdW": 0.34, "RPBE": 0.44}, "reaction_energy_eV": {"rev-vdW-DF2": -1.46, "r²SCAN+rVV10": -1.82, "optB88-vdW": -1.2, "RPBE": -0.69, "range": "1.13 eV, 87% of their mean size (0.62 eV without RPBE)", "signs": "agree"}, "rates": {"about": "By transition-state theory, at kT/h over the highest in free energy of the top and the two sides, with no tunnelling, diffusion or count of equivalent paths. Where two fragments meet, a constant is per site, and is to be multiplied by both coverages. The adsorbate's atoms vibrate harmonically on a rigid slab, with imaginary modes and those under 50 cm⁻¹ raised to that, which understates the entropy of what is loosely bound.", "°C": [200, 300, 400], "forward": {"rev-vdW-DF2_zero_point_change_to_the_top_eV": -0.07, "rev-vdW-DF2_prefactor_over_the_top_at_300_°C_per_s": "6.2e+12", "log10_rate_constant_per_s": {"rev-vdW-DF2": [9.9, 10.5, 10.8], "r²SCAN+rVV10": [10.5, 11.0, 11.3], "optB88-vdW": [9.9, 10.4, 10.8], "RPBE": [8.8, 9.5, 10.0], "range": [1.7, 1.5, 1.3], "range_without_RPBE": [0.6, 0.6, 0.5]}}, "backward": {"rev-vdW-DF2_zero_point_change_to_the_top_eV": -0.07, "rev-vdW-DF2_prefactor_over_the_top_at_300_°C_per_s": "9.4e+14", "log10_rate_constant_per_s": {"rev-vdW-DF2": [-3.4, -0.1, 2.2], "r²SCAN+rVV10": [-6.7, -2.8, -0.1], "optB88-vdW": [-0.7, 2.1, 4.1], "RPBE": [3.6, 5.7, 7.1], "range": [10.3, 8.5, 7.2], "range_without_RPBE": [6.0, 4.9, 4.2]}}}, "in_rev-vdW-DF2": {"apart": {"Al(CH3)3Cl*": "C to 1 Rh; Cl to 1 Rh", "Al(CH3)3*": "Al to 4 Rh; C to 1 Rh (×3)", "Cl*": "Cl to 4 Rh"}, "along_the_path": {"before": {"eV_against_the_top_on_the_structures_mesh": -0.25, "parting_Al1–Cl14_Å": 2.45, "bonded": "C to 1 Rh; H to 1 Rh; Cl to 2 Rh"}, "top": {"eV_against_the_top_on_the_structures_mesh": 0.0, "parting_Al1–Cl14_Å": 2.92, "bonded": "Cl to 4 Rh"}, "after": {"eV_against_the_top_on_the_structures_mesh": -2.28, "parting_Al1–Cl14_Å": 4.09, "bonded": "Al to 4 Rh; C to 2 Rh (×2); H to 1 Rh (×2); Cl to 2 Rh"}}, "at_the_top": {"bonds_to_the_slab_Å": {"Cl14–Rh(s)": [2.49, 2.5, 2.68, 2.69]}, "own_bonds_Å": {"Al1–C2": 1.98, "Al1–C6": 1.96, "Al1–C10": 1.98}, "bader_charge_e": -0.43, "bader_charges_e": {"Al1": 2.26, "C2": -0.71, "C6": -0.72, "C10": -0.71, "Cl14": -0.49}, "work_function_eV": {"clean": 5.37, "with_it": 5.03}, "d_band_centre_of_the_bonded_atoms_when_clean_eV": -1.69, "largest_move_of_a_slab_atom_Å": 0.06, "wavenumbers_cm-1": "41i 10i 24 36 62 78 84 98 115 144 157 162 190 201 233 492 504 540 567 606 626 662 704 709 1119 1127 1179 1326 1334 1366 1374 1401 1403 2644 2655 2926 2932 2936 2983 2984 2993 3012", "structure_Å": "Al1 0.00 0.00 3.60; C2 0.90 1.66 3.01; H3 1.59 1.42 2.16; H4 0.21 2.47 2.69; H5 1.56 2.09 3.79; C6 -1.31 0.01 5.07; H7 -1.94 0.91 5.05; H8 -0.79 0.00 6.04; H9 -1.97 -0.87 5.04; C10 0.88 -1.68 3.03; H11 1.56 -1.47 2.17; H12 0.19 -2.48 2.73; H13 1.54 -2.09 3.82; Cl14 -2.22 0.03 1.71; Rh(s) -3.78 1.42 0.02; Rh(s) -3.78 -1.35 0.02; Rh(s) -1.02 1.42 0.01; Rh(s) -1.02 -1.35 0.02"}}, "notes": ["Past the top further bonds part, to give Al(CH3)* + 2 CH3* + Cl*, so the path doesn't end at the equation's products, and any backward rate follows only from detailed balance."], "run_times": ["a search for a fragment's poses with the learned potential PET-MAD (94 atoms): 1,187 s on 16 vCPUs (AMD EPYC).", "a search for a step's saddles with the learned potential PET-MAD (94 atoms): 3,817 s on 16 vCPUs (Intel Xeon).", "rev-vdW-DF2 search for a saddle and its ends in our DFT code, with the learned potential PET-MAD choosing the steps, 2 runs (94 atoms): 267 to 5,766 s each on 16 vCPUs (AMD EPYC).", "rev-vdW-DF2 relaxation of a slab in our DFT code (80 atoms): 67 s on 16 vCPUs (Intel Xeon).", "rev-vdW-DF2 single point on a slab in our DFT code, with a search for lower electronic states, 3 runs (80 to 94 atoms): 27 to 1,012 s each on 16 vCPUs (AMD EPYC, Intel Xeon).", "r²SCAN+rVV10 single point on a slab in our DFT code, with a search for lower electronic states, 2 runs (80 to 94 atoms): 194 to 274 s each on 16 vCPUs (AMD EPYC).", "optB88-vdW single point on a slab in our DFT code, with a search for lower electronic states, 2 runs (80 to 94 atoms): 53 to 86 s each on 16 vCPUs (AMD EPYC).", "RPBE single point on a slab in our DFT code, with a search for lower electronic states, 2 runs (80 to 94 atoms): 59 to 61 s each on 16 vCPUs (AMD EPYC).", "searches for saddles and their ends with a learned potential, and not DFT (94 atoms): 29 s on one shared H100.", "rev-vdW-DF2 force constants of an adsorbate by finite differences in our DFT code, 3 runs (94 atoms): 994 to 1,616 s each on 16 vCPUs (Intel Xeon)."]}